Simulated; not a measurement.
{"property": "core-level binding energies and their shifts (XPS)", "surface": "bare C54-TiSi₂(001)", "species": "HNMe2 (dimethylamine), adsorbed whole. Its N is bonded to 1 Ti of the surface.", "structure_from": "r²SCAN+rVV10 in our DFT code relaxed it, after a search with a learned potential. It's the lowest structure found in which the adsorbate stays whole, and its reactions, which may lead lower, weren't searched for. In that functional it lies at -1.48 eV from the clean slab and the free adsorbate.", "series": ["Core levels after adsorption of ammonia and the methylamines on bare C54-TiSi₂(001), changing the number of methyl groups", "Core levels after adsorption of the secondary amines on bare C54-TiSi₂(001), changing the alkyl groups", "Core levels after adsorption of HNMe2 on bare silicides and aluminides, changing the compound"], "slab": "The slab was cut from the bulk crystal, with 4 atomic layers. The lowest 2 are held at the bulk's places. Here its cell has 32 Ti, 64 Si, 2 C, N and 7 H in all, on 1.57 nm², which makes 0.64 of the added species per nm². This four-layer slab takes a slight (2×1) distortion, which is calculated and not a measured one. The clean face is metastable, as a rearranged form of a slab of 96 atoms lies about 1.1 eV lower in r²SCAN+rVV10.", "definition": "A binding energy is the energy that takes one electron out of that atom's core shell, with the other electrons relaxed and the nuclei held, as in the main line of an X-ray photoelectron spectrum (XPS). It counts from the Fermi level. For a shift from a gas, the clean face's work function is added. A shift is this line less the other, so that a positive one is a higher binding energy. Its initial-state part is the change in the depth of the shell's Kohn–Sham level without a hole, and its final-state part is the rest, which is negative where the hole is better screened. Satellites, multiplets and vibrations are left out.", "method": "Plane-wave PAW DFT in VASP 6.6.1, in r²SCAN, RPBE and PBEsol, all on that one structure, with a cutoff of 450 eV, real-space projectors, Gaussian smearing of 0.15 eV, a Γ-centred 3×3 mesh, and the Coulomb kernel cut off across the vacuum. The PAW files are Ti_sv, Si_GW, C, N_GW and H. Each energy is the difference of two self-consistent total energies, with and without the hole (ΔSCF). The hole is spherical and has no spin, and the rest of the core is frozen. The runs have no spin. The electron goes to the Fermi level. Our own classical correction, for a charge and its mirror image with the calculated dipole, takes out the repulsion of the hole's periodic images. Charges are Bader's, from critic2, and count the hole's own. They're only a rough guide to a shift, since a hole makes its atom's basin swell, and the border between two atoms of one element moves easily. So a species' gain of Bader electrons overstates what the hole draws from the slab, most of all where its atom is bonded to the surface. A bond here is a distance within about 0.4 Å of the sum of two covalent radii.", "scale": "The calculation gives only differences, so each functional is made to match one measured line of each element, which no shift depends on: N 1s at 405.52 eV in NH3 gas (as given by Jana and Herbert, 2023); C 1s at 290.84 eV in CH4 gas (as given by Wang and Chong, 2025); Ti 2p3/2 at 453.8 eV from the Fermi level in titanium (as given by the X-Ray Data Booklet); Si 2p3/2 at 107.1 eV in SiH4 gas (our estimate from the 107.3 eV that Ozaki et al., 2016 give for Si 2p, which we take for the doublet's centre).", "known_errors": "Our lab check was on faces of metals, clean and with atoms or small molecules. r²SCAN missed 19 measured shifts of the substrate's own top atoms by 0.07 eV on average, or 20% of their mean size (RPBE by 0.06 eV and PBEsol by 0.06 eV), and by 0.1 at most, and had the right sign in 15 of the 15 of 0.2 eV or more. It missed 34 binding energies by 0.20 eV on average, or 0.05% (RPBE by 0.26 eV and PBEsol by 0.27 eV), and by 0.7 at most. In a change of those from one species or surface to another it missed by 0.29 eV, or 23% of the changes' mean size. That met our own marks. It had no case like this one, with such a species on this sort of substrate, so these values' errors may be larger. The scale of Ti is set in a metallic crystal, and carries over to other materials less well. On such scales r²SCAN's binding energies of gases were off from measurements by -0.1 to +0.1 eV for Sn, -1.2 to -0.3 eV for Ti, -1.1 to -0.3 eV for Cr, +0.3 to +0.4 eV for Fe and +0.2 to +0.9 eV for Co (at most 0.3%), and no other element was tested. A distance between such a line and another element's has that error too, and shifts between like compounds should be surer. On the molecules by which we chose the PAW files, r²SCAN's shifts differed on average from those of all-electron PySCF, whose whole core relaxes, by 0.04 eV for N (1%; 8 molecules; 0.02 eV in the final-state part alone), 0.05 eV for C (1%; 10 molecules; 0.03 eV in the final-state part alone), 0.09 eV for Ti (3%; 3 molecules; 0.10 eV in the final-state part alone) and 0.18 eV for Si (7%; 6 molecules; 0.11 eV in the final-state part alone). In tests on Al, Cu or Ru, a line moved by 0.02 eV on average and 0.07 at most with the holes twice as far apart, at the same coverage (6 holes, in PBEsol); by 0.01 eV on average and 0.02 at most with a finer k-mesh (6 holes, in PBEsol); by 0.04 eV on average and 0.14 at most with a cutoff of 600 eV and exact projectors (6 holes, in r²SCAN). At the top of a tall species the holes' distance moved one by 0.11 eV. No thicker slab of a metal was tested. No shift of a surface species from a free molecule was checked against measurements, and such a one also has the error of the face's vacuum level. The lines are for this coverage, and include the field of the species in the other cells. In three PBEsol tests outside metals, a quarter of the coverage moved a line by 0.14 to 0.37 eV, or 14 to 27% of the species' change to the vacuum level. A line also depends on its structure: bonds 0.02 Å shorter moved one molecule's Hf 4f by 0.22 eV.", "substrate": {"about": "Its own lines are of a hole in a supercell of 108 atoms of the bulk crystal, at the slab's calculated lattice. The scales' crystals have lattices of their own, so even a pure metal's line can differ a little from the one that sets its scale.", "binding_energy_eV": {"Ti 2p3/2": {"r²SCAN": 453.35, "RPBE": 453.39, "PBEsol": 453.36}, "Si 2p3/2": {"r²SCAN": 98.97, "RPBE": 99.08, "PBEsol": 99.16}}, "clean_face's_work_function_eV": {"r²SCAN": 3.76, "RPBE": 3.66, "PBEsol": 3.84}, "work_function_with_the_species_in_r²SCAN_eV": 3.24}, "lines": [{"line": "N 1s", "atom": "N1", "which_is": "N in HNMe2, bonded to H and 2 C, and to Ti of the surface", "atoms_like_it_with_itself": 1, "bond_lengths_ang": {"H": [1.02], "C": [1.48, 1.48], "surface Ti": [2.29]}, "height_over_the_clean_face's_outermost_heavy_atom_ang": 2.4, "binding_energy_eV": {"r²SCAN": 400.66, "RPBE": 400.6, "PBEsol": 400.64}, "shifts": [{"from": "free HNMe2's N bonded to H and 2 C", "eV": {"r²SCAN": -0.44, "RPBE": -0.58, "PBEsol": -0.48}, "initial-state_part_in_r²SCAN_eV": 2.12, "final-state_part_in_r²SCAN_eV": -2.56}], "in_r²SCAN": {"bader_charge_without_and_with_the_hole_e": [-1.21, -1.24], "species'_gain_of_bader_electrons_with_the_hole": 0.33, "correction_for_the_hole's_images_already_included_eV": -0.03}}, {"line": "C 1s", "atom": "C2", "which_is": "C in HNMe2, bonded to 3 H and N", "atoms_like_it_with_itself": 2, "bond_lengths_ang": {"H": [1.09, 1.09, 1.1], "N": [1.48]}, "height_over_the_clean_face's_outermost_heavy_atom_ang": 3.1, "binding_energy_eV": {"r²SCAN": 286.48, "RPBE": 286.41, "PBEsol": 286.35}, "shifts": [{"from": "free HNMe2's C bonded to 3 H and N", "eV": {"r²SCAN": -1.16, "RPBE": -1.28, "PBEsol": -1.22}, "initial-state_part_in_r²SCAN_eV": 1.05, "final-state_part_in_r²SCAN_eV": -2.21}], "in_r²SCAN": {"bader_charge_without_and_with_the_hole_e": [0.27, -0.82], "species'_gain_of_bader_electrons_with_the_hole": 0.33, "range_of_the_like_atoms'_initial-state_shifts_from_this_one_eV": [0.0, 0.08], "correction_for_the_hole's_images_already_included_eV": -0.05}}, {"line": "Ti 2p3/2", "atom": "Ti3", "which_is": "surface Ti bonded to 8 Si, and to N of the species", "atoms_like_it_with_itself": 1, "bond_lengths_ang": {"Si": "2.59 to 2.92", "species N": [2.29]}, "height_over_the_clean_face's_outermost_heavy_atom_ang": 0.1, "binding_energy_eV": {"r²SCAN": 454.05, "RPBE": 454.03, "PBEsol": 454.0}, "shifts": [{"from": "the substrate's own line", "eV": {"r²SCAN": 0.7, "RPBE": 0.64, "PBEsol": 0.64}, "initial-state_part_in_r²SCAN_eV": 1.06, "final-state_part_in_r²SCAN_eV": -0.36}], "in_r²SCAN": {"bader_charge_without_and_with_the_hole_e": [1.33, 0.93], "correction_for_the_hole's_images_already_included_eV": 0.0}}], "agreement_of_the_functionals": {"shifts_whose_sign_they_agree_on": 3, "shifts_whose_sign_they_disagree_on": 0, "their_mean_span": "0.11 eV, or 14% of the shifts' mean size"}, "clean_face's_top_atoms'_binding_energies_in_r²SCAN_eV": ["Ti bonded to 8 Si, 0.1 Å deep: 453.74", "Ti bonded to 10 Si, 2.2 Å deep: 453.35", "Ti bonded to 10 Si, 2.1 Å deep: 453.68"], "structure": {"about": "In Å, with z along the outward normal. The atoms with lines are numbered, and the rest of the species and the slab's nearest atoms follow.", "cell_ang": [[12.547, 0.0, 0.0], [-1.763, 12.492, 0.0], [0.0, 0.0, 21.0]], "atoms": ["N1 0.00 0.00 0.00", "C2 -1.06 0.71 0.74", "Ti3 -0.11 0.12 -2.29", "C 1.30 0.25 0.65", "H -2.03 0.44 0.34", "H -1.02 0.47 1.81", "H -0.92 1.79 0.61", "H -0.20 -1.00 0.07", "H 2.06 -0.39 0.21", "H 1.24 0.05 1.73", "H 1.58 1.29 0.50", "Si 0.32 -1.17 -4.49", "Si -0.94 2.58 -2.45", "Si -0.61 1.41 -4.55", "Si -2.02 -1.81 -2.37", "Si 2.62 -0.58 -2.49", "Si -2.90 0.58 -2.41", "Si 0.78 -2.59 -2.34", "Si 1.59 2.49 -2.45", "Ti 2.09 0.95 -4.49", "Ti -2.41 -0.62 -4.59"]}, "run_times": ["the ground state of a slab in VASP, in PBEsol and then RPBE and then r²SCAN (106 atoms): 1,674 s on 16 vCPUs (AMD EPYC).", "a core hole of a slab in VASP, in PBEsol and then RPBE and then r²SCAN, 3 runs (106 atoms): 2,487 to 5,076 s each on 16 vCPUs (AMD EPYC, Intel Xeon)."]}